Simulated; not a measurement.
{"formula": "RbAcVS4", "space_group": "P2_1/m", "property": "Bader charges", "method": {"name": "r²SCAN+rVV10, with Bader's analysis of the density", "program": "our DFT code", "known_error": "In our tests on over 100 crystals, our DFT code's and VASP's mean charges of an element differed by 0.01 e in the median, and by about 0.3 e at most, in perchlorates, where our DFT code's match a calculation with all the electrons."}, "notes": ["A Bader charge is not an oxidation state: in a salt it's usually smaller, and in an alloy it also counts how the atoms share the space.", "Our own script averages the atoms' charges, and gives any maximum of the density on a bond between two like atoms of a non-metal or metalloid to those atoms.", "The values leave out spin–orbit coupling.", "The remaining notes are on the crystal's structure and ground state.", "r²SCAN+rVV10 can choose the wrong magnetic order, or give one to a crystal that really has none."], "caution": "The crystal's structure or ground state is in some doubt; see the notes after the results.", "values": {"mean_charges_e": {"Rb": 0.84, "Ac": 2.08, "V": 1.53, "S": -1.11}, "mean_basin_volumes_Å3": {"Rb": 28.3, "Ac": 24.5, "V": 10.1, "S": 33.5}}, "structure": {"cell": {"a": 6.892, "b": 6.702, "c": 8.973, "beta": 107.87}, "sites": [["Rb", "2e", 0.2278, 0.25, 0.4356], ["Ac", "2e", 0.2668, 0.25, 0.9481], ["V", "2e", 0.7165, 0.25, 0.8146], ["S", "2e", 0.8902, 0.25, 0.0654], ["S", "2e", 0.8995, 0.25, 0.6554], ["S", "4f", 0.5009, 0.0016, 0.2241]], "relaxed_in": "r²SCAN+rVV10", "starting_structure": "a calculated one from the Alexandria database"}, "ground_state": {"method": "r²SCAN+rVV10", "program": "our DFT code", "energy_above_hull_meV_per_atom": 53, "magnetic_order": "antiferromagnetic"}, "notes_on_the_results": {"notes": ["The remaining notes are on the crystal's structure and ground state.", "The ground state's band edges weren't searched for again with spin–orbit coupling, so its gap with that may be too wide.", "Calculated moments can open a gap as narrow as this crystal's in one that is really a metal, as r²SCAN's do in TaSe₂, though a real gap may also be wider."]}, "run_times": {"this_property": ["Our DFT code, r²SCAN+rVV10 single point with Bader charges (28 atoms, 60 k-points, spin-polarised): 3.1 min on 16 vCPUs (Intel Xeon)."]}}